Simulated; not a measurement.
{"formula": "K4Cu3CdF12", "space_group": "Im-3m", "property": "band gap", "method": {"name": "HSE06, without phonons or spin–orbit coupling", "program": "dft", "known_error": "In our tests on 44 magnetic insulators of 3d metals, HSE06 missed the measured gap, mostly an edge of absorption, by 0.7 eV on average, and was usually too wide."}, "notes": ["Whether the gap is direct is left open, since the calculated cell is nearly 4 copies of a smaller one, whose bands it folds together.", "The remaining notes are on the crystal's structure and ground state.", "Without a U, r²SCAN can turn an insulating oxide or halide with moments into a metal.", "r²SCAN can give a metal moments that are too large, or that the real one lacks, and can choose the wrong order."], "caution": "The crystal's structure or ground state is in some doubt; see the notes after the results.", "structure": {"cell": {"a": 8.21}, "sites": [["K", "8c", 0.25, 0.25, 0.25], ["Cu", "6b", 0, 0.5, 0.5], ["Cd", "2a", 0, 0, 0], ["F", "12d", 0.25, 0, 0.5], ["F", "12e", 0.2653, 0, 0]], "relaxed_in": "r²SCAN", "starting_structure": "a calculated one from the Alexandria database"}, "values": {"band_gap_eV": 2.34, "gap_type": null, "least_direct_gap_eV": null, "sizes_of_the_largest_moments_within_atomic_spheres_μB": {"Cu": 0.85}}, "ground_state": {"method": "r²SCAN", "program": "dft", "energy_above_hull_meV_per_atom": 32, "band_gap_eV": 0.0, "magnetic_order": "ferromagnetic"}, "notes_on_the_results": {"notes": ["The structure was relaxed as a metal's, since r²SCAN leaves it no gap.", "The remaining notes are on the crystal's structure and ground state.", "The Cu ions lie on a symmetry axis and, by a rough count from the net moment, may have their d level partly filled, and no run started from a Jahn–Teller distortion that alternates from ion to ion. So r²SCAN could have missed a gap that needs such a distortion, or an order of the orbitals or charges."]}, "run_times": {"this_property": ["HSE06 single point with band energies, 2 runs (20 atoms, 4×4×4 k-mesh, spin-polarised): 2.4 min (bands at 2 k-points) and 3.7 min (bands at 4 k-points) on 16 vCPUs (Intel Xeon)."]}}